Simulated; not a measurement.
{"formula": "Sr4SbTe2Br", "space_group": "I4/mmm", "property": "Mössbauer parameters", "of": {"nucleus": "121Sb"}, "method": {"name": "r²SCAN+rVV10", "program": "dft", "known_error": "In our tests its isomer shifts missed 16 measured ones by 0.5 mm/s on average, and its quadrupole couplings missed 83 measured ones of various elements, three of them Sb's, by 10% in the median."}, "notes": ["The parameters are for atoms at rest. Velocities are for the γ ray of 37.13 keV. The coupling is eQVzz, for the ground level's tabulated quadrupole moment Q of −543 mb (Stone, IAEA, INDC(NDS)-0833, 2021).", "The isomer shift is against InSb, from the density at the nucleus by a straight line that is fitted to the measured shifts of 16 sites. In our tests that line put InSb itself at +0.47 mm/s, and not at zero. How well it ranks similar crystals hasn't been tested.", "Spin–orbit coupling is left out, which can move the gradients at and beside Sb and Te. In our tests it moved some heavy elements' by next to nothing, and Bi's in Bi₂Se₃ by over half.", "The remaining notes are on the crystal's structure and ground state.", "The gap in r²SCAN+rVV10 is typically 20 to 30% too narrow, by our tests.", "With spin–orbit coupling a gap in r²SCAN+rVV10 is usually too narrow, so it needn't be nearer the real one than the gap without."], "values": {"sites": {"Sb": {"isomer_shift_mm_per_s": 1.52, "quadrupole_coupling_mm_per_s": 2.36, "Vzz_1e21_V_per_m2": -5.38, "asymmetry": 0, "Vzz_axis": "along c (towards a neighbouring Sr)"}}}, "structure": {"cell": {"a": 6.599, "c": 13.363}, "sites": [["Sr", "4c", 0, 0.5, 0], ["Sr", "4e", 0, 0, 0.2402], ["Sb", "2a", 0, 0, 0], ["Te", "4d", 0, 0.5, 0.25], ["Br", "2b", 0, 0, 0.5]], "relaxed_in": "r²SCAN+rVV10", "starting_structure": "a calculated one from the Alexandria database"}, "ground_state": {"method": "r²SCAN+rVV10", "program": "dft", "energy_above_hull_meV_per_atom": 10, "magnetic_order": "none"}, "notes_on_the_results": {"notes": ["By Löwdin's projections, Sb's valence shell holds 1.47 s and 4.14 p electrons, of which the p orbital along the axis of Vzz holds 1.39 electrons, and the two across it 1.38 each on average. These counts move charge from anions to cations, so they compare only between sites with like neighbours, and to about 0.03 electron. In our tests an imbalance of under 0.2 electron followed the gradient poorly. In a few test crystals an s electron was worth about −19 mm/s of shift, and a p electron +1."]}, "run_times": {"this_property": ["r²SCAN+rVV10 single point with electric field gradients (8 atoms, 147 k-points): 28 s on 4 vCPUs (Intel Xeon).", "r²SCAN+rVV10 single point (8 atoms, 147 k-points): 15 s on 4 vCPUs (AMD EPYC).", "Together these used 2.9 vCPU-minutes."]}}